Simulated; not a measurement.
{"formula": "Cs2CoPdO4", "space_group": "C2/m", "property": "magnetic ground state among collinear orders", "method": {"name": "r²SCAN+U+rVV10 (U = 2.3 eV on Co)", "program": "dft", "known_error": "On oxides and halides with a U in our tests, it told rightly whether a magnet has a net moment or is an antiferromagnet in 158 of 184, missed measured ordered moments by 0.3 μB on average, and gave an order to 10 of 11 that really have none. Its competing phases and elements may have used any of our builds. Put on one zero, their energies agreed within 0.13 meV per atom in nine of ten, but about one magnetic run in fifty ended in another state."}, "notes": ["The moments are spins alone, and a site's is that within a sphere whose radius is about 0.4 of its atom's shortest bond.", "In our tests on oxides, the gap in r²SCAN with a U missed measured ones by 0.5 eV on average, and was about as often too wide as too narrow.", "With a U, an order of the d orbitals can distort a crystal far more than it really does."], "caution": "Some of these results are doubtful; see the notes after them.", "structure": {"cell": {"a": 7.475, "b": 12.473, "c": 4.978, "beta": 130.33}, "sites": [["Cs", "4g", 0, 0.3131, 0], ["Co", "2a", 0, 0, 0], ["Pd", "2d", 0, 0.5, 0.5], ["O", "8j", 0.2262, 0.0994, 0.2408]], "relaxed_in": "r²SCAN+U+rVV10 (U = 2.3 eV on Co)", "starting_structure": "a calculated one from the Alexandria database"}, "values": {"magnetic_order": "antiferromagnetic", "kind_of_order_is_decided_in_this_method": true, "net_moment_μB_per_formula_unit": 0.0, "site_moments_μB": {"Co": [1.97, -1.97], "O": [0.14, -0.14]}, "list_of_orders": [{"order": "spins opposed in all of the Co–Co pairs at 4.98 Å, all at 5.70 Å, none at 7.27 Å and all at 7.32 Å", "energy_meV_per_magnetic_atom": -23}, {"order": "the ground state's order (spins opposed in all of the Co–Co pairs at 4.98 Å, all at 5.70 Å, all at 7.27 Å and none at 7.32 Å)", "energy_meV_per_magnetic_atom": -23}, {"order": "spins opposed in none of the Co–Co pairs at 4.98 Å, all at 5.70 Å, half at 7.27 Å and half at 7.32 Å", "energy_meV_per_magnetic_atom": -23}, {"order": "spins opposed in all of the Co–Co pairs at 4.98 Å, none at 5.70 Å, half at 7.27 Å and half at 7.32 Å", "energy_meV_per_magnetic_atom": -0.9}, {"order": "parallel spins", "energy_meV_per_magnetic_atom": 0}]}, "ground_state": {"method": "r²SCAN+U+rVV10", "program": "dft", "energy_above_hull_meV_per_atom": 93}, "notes_on_the_results": {"notes": ["By their coarse meshes of k-points, the list's energies can be several meV off.", "The crystal's relaxation began in space group Fddd with 16 atoms in the primitive cell, and didn't keep that symmetry.", "Spins are opposed in all of the Co–Co pairs at 4.98 Å and in all at 5.70 Å.", "This is the lowest state found from 21 collinear starts. The list's distances and energies, per Co, are from rougher runs with fewer k-points, on one structure close to the final one. With the two compared states relaxed and with the full k-points, this state lies 21 meV per Co below parallel spins. The order that is lowest in the list has no final run to set against this one, so the pattern of the opposed spins is in doubt. The list leaves out further states, from −0.6 up.", "Parallel spins gain 675 meV per Co by a distortion that changes the crystal's symmetry, to which an opposed order led, and the comparison allows for that.", "The electrons with a U may settle in several states, and this is the lowest that a search found in this cell. The orbitals with a U have less symmetry than the starting structure, and the atoms were free to follow."]}}